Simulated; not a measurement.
{"material": "amorphous SiO₂/largely crystalline HfO₂ with an oxide layer of 50% Ga and 50% Sc", "family": "dipole layers between amorphous silica and largely crystalline hafnia", "design": {"dopant": "Ga", "codopant": "Sc", "share": 50}, "added_cations_1e14_per_cm2": {"Ga": 3.63, "Sc": 3.63}, "method": "Learned potentials made this structure. NEP89 quenched the two films, and PET-MAD relaxed them, and then, with every mass set to 25 u, melted the middle of the stack at 5000 K, held it at 3200 K for 4.5 ps, cooled it to 1400 K in 9 ps and then to 100 K, and relaxed it. r²SCAN at 500 eV (PAW, Γ point, dipole correction) then relaxed it for up to 12 steps, towards 0.12 eV/Å. Atoms tagged 0 stayed where the potentials put them, and those tagged 2 moved as one body. The undoped stacks' and crystalline oxides' values were calculated beforehand in the DFT code, with the same PAW files. A threshold shift is the vacuum step of a blank, which is the same stack with a layer of HfO₂, less this stack's.", "check_against_measurements": "This method missed its check: for six elements, differences between mean shifts were 0.32 V off, where 0.25 was allowed and predicting no change gives 0.44. That supports a large change's direction, and not its size. The other quantities are unchecked. No measured shift was compared for Ga. Measured with Sc alone, in other stacks: −0.05 V for a whole film of its oxide, with fixed charge taken out (Adachi et al., ECS Transactions 11(4), 157, 2007).", "limits": "There is no silicon channel, gate metal or fixed charge, and the layer was put at the interface by hand. The potentials have no explicit long-range electrostatics. PET-MAD's energies favour large dipoles more than r²SCAN's do, so it probably exaggerates differences between layers. The slab's free faces can set its gap. The melt's height is fixed by an assumed volume for each oxide, which the added thickness mostly repeats.", "note": "This is one small glass. Its step scatters from glass to glass by 0.6 to 1.2 V, depending on the layer, so only the mean of many is a prediction. A state's shares are as the DFT code divides it among the atoms, and another division would give other shares.", "zero_of_the_shifts": "The blank only adds HfO₂ to HfO₂, which should shift nothing, yet its vacuum step lies 0.26 ± 0.05 V from that of the stack with no layer, for an unknown cause. So the zero of these shifts is unsure by about that much, and those from the blank were mostly more negative than the measured ones. This layer's mean shift is negative from the blank and positive from the stack with no layer, so the calculation doesn't show which way it moves a threshold.", "threshold_shift_of_all_cells_V": {"mean": -0.052, "standard_error": 0.061, "cells": 126, "mean_from_the_stack_with_no_layer": 0.207}, "r2SCAN": {"vacuum_step_hafnia_less_silica_eV": -2.3, "slab_gap_eV": 3.94, "highest_filled_state_shares": {"O": 0.94, "Si": 0.01, "Hf": 0.01, "Sc": 0.03, "Ga": 0.01}, "lowest_empty_state_shares": {"O": 0.39, "Si": 0.0, "Hf": 0.61, "Sc": 0.0, "Ga": 0.0}, "threshold_shift_V": 0.438, "largest_force_left_eV_per_angstrom": 0.073, "dopants": {"Ga": {"effective_coordination_number": 3.98, "oxygen_bond_angstrom": 1.878, "share_of_its_oxygens_on_Si": 0.31, "share_of_its_oxygens_on_Hf": 0.46}, "Sc": {"effective_coordination_number": 5.46, "oxygen_bond_angstrom": 2.128, "share_of_its_oxygens_on_Si": 0.37, "share_of_its_oxygens_on_Hf": 0.58}}, "Si_O_Si_bridges": 43, "oxygens_on_one_Si": 10, "O_O_bonds": 0}, "structure_from_the_learned_potentials": {"cell_angstrom": [10.5, 10.5, 28.0], "elements": "O O O O Si O Si O O O O O Si O O Si Si Si O Si Si O O O Si O Si O O Si O O O Si O O O O O Si Si O O Si O O O O O Si Si O O O O O O Si Si O Si O O O Si Si O O Si O O Si O Hf Hf O O O O O O O O O O O O Hf O O Hf Hf O O O Hf Hf O O Hf O Hf Hf O Hf Hf Hf Hf O O Hf O Hf O O O O O O O O O O Hf O O O O Hf Hf Hf Hf O O O O Hf O Hf O O Hf O O O O Sc O O O Ga Sc Ga O O O Sc O Ga Ga Sc O O O", "tags": "01001111001000010100011011110001001000001110110010001011111100011010110121211222221112211222122211121112112111222212111121112122211212222221211111111111111111111111", "positions_angstrom": [[7.958, 3.794, 7.431], [7.724, 0.508, 9.761], [5.118, 6.359, 5.13], [9.864, 5.05, 5.88], [2.96, 9.551, 9.395], [0.911, 2.841, 9.611], [3.588, 4.805, 10.356], [1.647, 7.549, 12.669], [9.252, 0.925, 7.582], [0.346, 1.408, 5.449], [2.551, 5.978, 10.792], [6.62, 9.999, 7.444], [1.799, 3.466, 8.393], [5.679, 4.941, 7.219], [5.818, 0.955, 5.272], [8.923, 8.333, 12.173], [1.825, 1.175, 6.126], [2.922, 7.291, 11.71], [1.164, 7.209, 6.337], [4.845, 2.131, 5.822], [5.746, 4.946, 5.587], [4.973, 5.636, 10.186], [6.937, 5.214, 11.85], [1.703, 10.051, 6.132], [1.066, 1.335, 10.247], [3.111, 8.572, 10.682], [6.806, 10.101, 10.749], [6.298, 8.817, 9.841], [5.318, 7.782, 7.46], [0.31, 5.913, 6.911], [3.46, 8.271, 5.786], [3.767, 1.845, 13.377], [8.858, 8.914, 8.611], [5.643, 9.071, 8.394], [8.218, 7.534, 13.496], [2.117, 8.838, 8.211], [7.311, 4.863, 5.122], [4.976, 3.59, 5.07], [1.847, 2.175, 7.414], [2.095, 8.552, 6.612], [8.896, 7.323, 9.176], [10.181, 9.124, 12.815], [6.548, 3.831, 9.505], [9.296, 1.217, 5.952], [7.746, 9.408, 11.897], [3.206, 4.015, 8.983], [4.357, 10.012, 8.711], [9.771, 6.56, 7.937], [7.57, 6.342, 9.428], [6.4, 3.652, 7.903], [5.002, 7.804, 5.86], [8.697, 2.614, 5.376], [9.346, 7.544, 10.787], [8.28, 0.032, 5.403], [10.261, 0.419, 9.951], [1.842, 3.513, 13.474], [0.213, 7.697, 14.957], [9.028, 0.036, 8.928], [0.609, 3.741, 14.509], [2.5, 1.253, 16.107], [6.719, 10.214, 5.807], [3.318, 1.574, 5.549], [5.481, 2.404, 7.332], [1.547, 1.635, 11.774], [2.677, 2.606, 12.423], [8.514, 4.124, 5.934], [2.303, 0.477, 9.696], [6.064, 8.851, 5.182], [6.573, 5.297, 10.276], [5.701, 0.449, 11.485], [1.253, 4.799, 7.644], [0.917, 8.546, 13.703], [6.367, 2.487, 21.106], [9.167, 9.414, 18.772], [7.832, 2.485, 22.499], [7.469, 8.962, 16.107], [10.223, 4.406, 19.241], [1.114, 5.988, 21.109], [1.114, 9.492, 21.106], [1.116, 2.491, 21.116], [9.09, 9.501, 20.908], [3.878, 7.741, 22.865], [7.767, 6.185, 16.943], [10.222, 7.674, 19.283], [1.902, 9.593, 14.428], [6.684, 4.233, 22.928], [3.841, 9.502, 20.91], [1.185, 0.666, 17.495], [5.041, 1.136, 15.504], [3.876, 4.239, 22.876], [5.254, 7.736, 21.399], [7.836, 5.984, 22.498], [10.024, 2.541, 14.6], [1.439, 7.74, 22.918], [9.092, 2.488, 20.917], [5.248, 0.738, 21.398], [6.628, 4.355, 16.808], [2.636, 0.916, 18.85], [7.585, 0.642, 14.627], [10.498, 0.74, 21.401], [5.149, 0.798, 19.24], [6.264, 7.669, 17.255], [3.955, 9.709, 18.78], [6.689, 7.735, 22.924], [3.887, 5.79, 18.822], [6.756, 0.43, 16.403], [7.836, 9.489, 22.495], [4.053, 2.517, 18.784], [7.621, 2.446, 16.594], [10.266, 0.685, 19.27], [2.586, 5.988, 22.495], [6.363, 9.487, 21.109], [2.585, 2.489, 22.503], [9.124, 4.239, 22.872], [5.088, 4.197, 19.378], [1.432, 0.738, 22.927], [2.624, 3.972, 18.743], [4.823, 3.186, 17.018], [10.296, 6.071, 17.055], [3.04, 7.387, 15.538], [9.123, 0.737, 22.873], [5.198, 9.522, 17.155], [1.62, 3.92, 15.84], [8.941, 6.101, 18.701], [6.681, 0.738, 22.924], [7.697, 7.919, 18.745], [3.874, 0.74, 22.872], [1.436, 4.242, 22.93], [0.001, 7.74, 21.396], [8.884, 2.361, 18.579], [1.401, 7.733, 16.625], [0.0, 4.237, 21.404], [4.743, 7.752, 19.124], [9.091, 5.99, 20.912], [9.128, 7.742, 22.865], [3.844, 5.985, 20.912], [2.585, 9.492, 22.493], [3.841, 2.492, 20.917], [5.248, 4.234, 21.403], [0.058, 2.479, 17.49], [6.365, 5.983, 21.113], [1.029, 4.469, 17.675], [2.542, 9.321, 17.357], [7.925, 0.52, 18.21], [0.022, 9.465, 17.245], [5.874, 7.134, 15.203], [9.075, 6.26, 15.122], [2.165, 6.309, 17.917], [3.539, 3.6, 11.468], [7.577, 4.609, 14.957], [6.369, 4.472, 13.417], [3.64, 9.935, 15.373], [4.266, 6.495, 14.462], [4.167, 6.991, 12.699], [5.298, 9.538, 14.085], [6.825, 2.7, 13.388], [3.669, 2.732, 15.302], [7.818, 4.166, 18.484], [8.21, 2.459, 14.646], [6.788, 8.499, 14.335], [5.716, 0.96, 13.372], [10.3, 5.098, 14.267], [5.237, 5.865, 17.365], [4.773, 4.651, 14.446]]}, "structure_after_r2SCAN": {"cell_angstrom": [10.5, 10.5, 28.0], "elements": "O O O O Si O Si O O O O O Si O O Si Si Si O Si Si O O O Si O Si O O Si O O O Si O O O O O Si Si O O Si O O O O O Si Si O O O O O O Si Si O Si O O O Si Si O O Si O O Si O Hf Hf O O O O O O O O O O O O Hf O O Hf Hf O O O Hf Hf O O Hf O Hf Hf O Hf Hf Hf Hf O O Hf O Hf O O O O O O O O O O Hf O O O O Hf Hf Hf Hf O O O O Hf O Hf O O Hf O O O O Sc O O O Ga Sc Ga O O O Sc O Ga Ga Sc O O O", "tags": "01001111001000010100011011110001001000001110110010001011111100011010110121211222221112211222122211121112112111222212111121112122211212222221211111111111111111111111", "positions_angstrom": [[7.958, 3.794, 7.431], [7.741, 0.53, 9.724], [5.118, 6.359, 5.13], [9.864, 5.05, 5.88], [2.954, 9.581, 9.367], [0.908, 2.862, 9.61], [3.62, 4.851, 10.236], [1.657, 7.574, 12.564], [9.252, 0.925, 7.582], [0.346, 1.408, 5.449], [2.558, 5.994, 10.693], [6.62, 9.999, 7.444], [1.799, 3.466, 8.393], [5.679, 4.941, 7.219], [5.818, 0.955, 5.272], [8.973, 8.407, 12.058], [1.825, 1.175, 6.126], [2.929, 7.307, 11.608], [1.164, 7.209, 6.337], [4.845, 2.131, 5.822], [5.746, 4.946, 5.587], [4.977, 5.713, 10.047], [6.965, 5.41, 11.727], [1.703, 10.051, 6.132], [1.064, 1.346, 10.22], [3.117, 8.615, 10.647], [6.803, 10.132, 10.685], [6.31, 8.818, 9.832], [5.318, 7.782, 7.46], [0.31, 5.913, 6.911], [3.46, 8.271, 5.786], [3.821, 1.914, 13.23], [8.858, 8.914, 8.611], [5.643, 9.071, 8.394], [8.31, 7.617, 13.377], [2.117, 8.838, 8.211], [7.311, 4.863, 5.122], [4.976, 3.59, 5.07], [1.847, 2.175, 7.414], [2.095, 8.552, 6.612], [8.9, 7.333, 9.126], [10.239, 9.243, 12.624], [6.552, 3.865, 9.502], [9.296, 1.217, 5.952], [7.743, 9.457, 11.855], [3.232, 4.02, 8.897], [4.357, 10.012, 8.711], [9.771, 6.56, 7.937], [7.555, 6.396, 9.309], [6.4, 3.652, 7.903], [5.002, 7.804, 5.86], [8.697, 2.614, 5.376], [9.358, 7.549, 10.725], [8.28, 0.032, 5.403], [10.267, 0.417, 9.945], [1.945, 3.664, 13.255], [0.259, 7.846, 14.786], [9.043, 0.034, 8.912], [0.702, 3.9, 14.272], [2.598, 1.443, 15.866], [6.719, 10.214, 5.807], [3.318, 1.574, 5.549], [5.481, 2.404, 7.332], [1.586, 1.656, 11.731], [2.74, 2.663, 12.267], [8.514, 4.124, 5.934], [2.3, 0.509, 9.642], [6.064, 8.851, 5.182], [6.572, 5.379, 10.166], [5.686, 0.511, 11.351], [1.253, 4.799, 7.644], [0.964, 8.66, 13.526], [6.472, 2.667, 20.808], [9.253, 9.592, 18.476], [7.937, 2.664, 22.201], [7.547, 9.13, 15.867], [10.318, 4.562, 18.977], [1.219, 6.167, 20.812], [1.219, 9.671, 20.808], [1.222, 2.67, 20.818], [9.195, 9.68, 20.611], [3.983, 7.921, 22.567], [7.83, 6.351, 16.697], [10.339, 7.858, 18.979], [1.964, 9.707, 14.229], [6.789, 4.412, 22.63], [3.946, 9.681, 20.612], [1.279, 0.842, 17.227], [5.149, 1.336, 15.284], [3.981, 4.419, 22.578], [5.359, 7.915, 21.102], [7.941, 6.164, 22.2], [10.13, 2.69, 14.361], [1.544, 7.92, 22.62], [9.197, 2.668, 20.619], [5.353, 0.917, 21.1], [6.711, 4.515, 16.572], [2.734, 1.1, 18.588], [7.686, 0.814, 14.404], [10.603, 0.92, 21.103], [5.257, 0.972, 18.942], [6.338, 7.837, 16.998], [4.048, 9.891, 18.494], [6.794, 7.915, 22.626], [3.968, 5.961, 18.534], [6.844, 0.596, 16.163], [7.942, 9.669, 22.197], [4.149, 2.686, 18.503], [7.734, 2.614, 16.369], [10.371, 0.856, 18.985], [2.691, 6.167, 22.197], [6.468, 9.666, 20.812], [2.69, 2.668, 22.206], [9.229, 4.419, 22.574], [5.192, 4.377, 19.088], [1.537, 0.917, 22.63], [2.736, 4.147, 18.443], [4.932, 3.351, 16.769], [10.359, 6.199, 16.802], [3.111, 7.511, 15.366], [9.228, 0.916, 22.576], [5.261, 9.695, 16.872], [1.713, 4.102, 15.596], [9.027, 6.275, 18.426], [6.786, 0.917, 22.626], [7.799, 8.088, 18.478], [3.979, 0.92, 22.574], [1.541, 4.421, 22.632], [0.106, 7.92, 21.098], [8.982, 2.542, 18.296], [1.477, 7.914, 16.418], [0.105, 4.416, 21.106], [4.854, 7.929, 18.839], [9.196, 6.17, 20.614], [9.233, 7.921, 22.568], [3.949, 6.165, 20.614], [2.69, 9.672, 22.196], [3.946, 2.672, 20.62], [5.353, 4.413, 21.106], [0.155, 2.66, 17.223], [6.47, 6.163, 20.815], [1.119, 4.643, 17.421], [2.614, 9.511, 17.113], [8.017, 0.688, 17.958], [0.1, 9.667, 16.954], [5.959, 7.286, 14.965], [9.161, 6.382, 14.91], [2.215, 6.49, 17.715], [3.639, 3.629, 11.327], [7.682, 4.734, 14.745], [6.441, 4.614, 13.25], [3.725, 10.143, 15.113], [4.338, 6.611, 14.32], [4.2, 7.029, 12.556], [5.382, 9.712, 13.906], [6.928, 2.858, 13.146], [3.764, 2.933, 15.07], [7.918, 4.344, 18.236], [8.317, 2.622, 14.402], [6.864, 8.656, 14.098], [5.804, 1.143, 13.183], [10.396, 5.249, 14.01], [5.299, 6.033, 17.079], [4.869, 4.765, 14.306]]}, "run_times": ["melt and quench of 2 cells with the learned potential PET-MAD, 64 runs (164 atoms): 2,582 to 6,351 s each on 4 vCPUs (AMD EPYC, Intel Xeon).", "r²SCAN relaxation, 127 runs (164 atoms): 113 to 1,102 s each on 16 vCPUs (AMD EPYC, Intel Xeon).", "HSE06 single point, 4 runs (164 atoms): 692 to 893 s each on 16 vCPUs (AMD EPYC, Intel Xeon)."]}